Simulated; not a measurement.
{"formula": "AlSb", "space_group": "F-43m", "property": "a dopant's or impurity's charge states, levels and formation energy", "of": {"defect": "interstitial C"}, "series": ["Guests between the atoms in AlSb (F-43m)", "C between the atoms in different crystals"], "results": {"r²SCAN+rVV10": {"method": {"name": "r²SCAN+rVV10 supercell at one k-point, searched from several starting structures in PBEsol, with more supplied afterwards, corrected for its size, and set against HSE06's band edges, with the energies of the states that are stable or nearly so from a larger supercell of 128 atoms at four k-points", "program": "VASP 6.6.1 for the supercells and the alignment of the band edges, and our DFT code for the host's permittivities, gap in HSE06 and competing phases, with our own scripts for the search, the relaxations and the size correction", "known_error": "As it's run here, against 10 measured levels of interstitials (all in Si or Ge), this method was 0.08 eV off on average, or 7% of the gap (18% at worst), where guessing mid-gap is 27% off. Any that it didn't find in the gap (2) count as at its edge. That passed our mark. The tests of the method as it's run here weren't blind: the calculation, and our rules for which values count, were refined after results on those cases had been seen, though nothing was fitted to them. Formation energies were checked only for 8 interstitial 3d metals in Si, and were 0.43 eV (16%) from measured ones on average, and mostly too low.", "formation_energies": "They are VASP's, all raised by 0.06 eV, which is our DFT code's difference from it on single points at a charge of 0, each with its own elements. That is because VASP's PAW files here are lighter."}, "values": {"host_band_gap_in_HSE06_eV": 1.76, "stable_charges": [1, 0, -2], "further_charges_may_be_stable": true, "transition_levels": [{"charges": "+1/0", "above_valence_band_eV": 0.07, "below_conduction_band_eV": 1.69}, {"charges": "0/-2", "above_valence_band_eV": 1.26, "below_conduction_band_eV": 0.5}], "formation_energy_with_fermi_level_at_valence_band_top_eV": {"+2": 4.11, "+1": 3.82, "0": 3.88, "-1": 5.19, "-2": 6.41}, "formation_energy_with_fermi_level_in_mid_gap_eV": 3.88, "growth_for_these_energies": {"favours_the_defect": "most", "chemical_potentials_from_elements_at_0_K_eV": {"C": 0.0}, "in_equilibrium_with": ["elemental C"]}, "unpaired_electrons": {"+1": 1, "0": 0, "-2": 0}, "capture_of_a_carrier": {"check_of_the_relaxation_energy": {"method": "r²SCAN+rVV10 in VASP, on its own structures, corrected for each cell's size", "in_the_first_supercell_at_one_k_point_eV": 0.16, "in_128_atoms_with_four_k_points_eV": 0.15}, "charge_before": -2, "captures": "hole", "zero_phonon_line_eV": 1.22, "relaxation_energy_eV": 0.16, "mean_phonon_energy_meV": 38, "huang_rhys_factor": 4.1, "classical_barrier_to_nonradiative_capture_eV": 1.81, "emission_peak_if_radiative_eV": 1.06, "emission_width_at_300_K_eV": 0.23}}, "bader_charges": {"method": "Bader's partition of r²SCAN+rVV10's density in our DFT code, on VASP's structures and spins, in units of e. They are usually much smaller than formal charges.", "by_the_cell's_charge": {"+1": {"guest": -1.86, "nearest_neighbours": [{"element": "Al", "count": 2, "mean_charge": 2.01, "in_the_perfect_crystal": 1.84}, {"element": "Sb", "count": 1, "mean_charge": -0.19, "in_the_perfect_crystal": -1.84}]}, "0": {"guest": -2.92, "nearest_neighbours": [{"element": "Al", "count": 4, "mean_charge": 1.93, "in_the_perfect_crystal": 1.84}]}, "−2": {"guest": -2.51, "nearest_neighbours": [{"element": "Al", "count": 3, "mean_charge": 2.0, "in_the_perfect_crystal": 1.84}, {"element": "Sb", "count": 1, "mean_charge": -0.9, "in_the_perfect_crystal": -1.84}]}}}, "second_code": {"method": "Our DFT code repeated the stable states in r²SCAN+rVV10 as single points on VASP's structures and spins, with its own PAW files and its own energies of the elements. It then searched each for a lower electronic state, with the spin free and the atoms held. The structures, the band edges, any change in a larger supercell and any hydrogen-like estimate are taken from the first calculation, so those aren't checked.", "levels_above_valence_band": {"(+1/0)": {"VASP_eV": 0.07, "dft_eV": 0.11, "difference_as_percent_of_the_gap": 2.3}, "(0/−2)": {"VASP_eV": 1.26, "dft_eV": 1.26, "difference_as_percent_of_the_gap": 0.2}}, "formation_energy_from_the_elements_in_mid_gap": {"VASP_eV": 3.82, "dft_eV": 3.88, "difference_as_percent": 1.6}, "search_by_charge": {"+1": "It found no state more than 0.05 eV lower.", "0": "It found no state more than 0.05 eV lower.", "−2": "It found no state more than 0.05 eV lower."}}, "g0w0": {"method": "Our DFT code ran G₀W₀ from r²SCAN, without spin–orbit coupling, on the host's own cell, with a k-mesh of 4×4×4, and on the defect's closed shells, with the supercell's 54 sites and one k-point. A closed shell's quasiparticle gives the level with the atoms held, and our own code corrects that for the cell's size, taking its charge as a point. VASP's energy of the relaxation that follows is added where an electron leaves, and subtracted where one arrives. A level that takes several electrons at once is the mean of its steps. These levels weren't converged in the cell's size or checked against measurements, and a d or f level can depend strongly on the functional from which G₀W₀ starts.", "host's_gap_eV": 1.95, "levels": {"(0/−2)": {"r²SCAN+rVV10's_level_as_percent_of_HSE06's_gap": 72, "G₀W₀'s_level_above_its_valence_band_eV": 1.36, "as_percent_of_its_gap": 70, "steps": [{"from_charge": 0, "to_charge": -1, "G₀W₀'s_level_with_the_atoms_held_eV": 1.69, "r²SCAN+rVV10's_relaxation_energy_eV": 0.48, "doubt": "Relaxed from its copy nearest the initial structure, the final state lies 0.22 eV higher in this supercell, so the relaxation energy is unsure by at least that difference.", "change_in_a_larger_supercell_eV": 0.23}, {"from_charge": -2, "to_charge": -1, "G₀W₀'s_level_with_the_atoms_held_eV": 1.13, "r²SCAN+rVV10's_relaxation_energy_eV": 0.16, "change_in_a_larger_supercell_eV": -0.01}]}}}}, "HSE06": {"method": {"name": "HSE06 supercell at one k-point, with the atoms relaxed from where r²SCAN+rVV10 left them after a search in PBEsol, and from the structures that were supplied afterwards, and corrected for its size, with r²SCAN+rVV10's changes of energy in a larger supercell of 128 atoms at four k-points", "program": "Our DFT code, after the semilocal runs in VASP 6.6.1, with our own scripts for the search, the relaxations and the size correction", "known_error": "As it's run here, against 9 measured levels of interstitials (all in Si or Ge), this method was 0.13 eV off on average, or 12% of the gap (28% at worst), where guessing mid-gap is 26% off. Any that it didn't find in the gap (2) count as at its edge. That missed our pass mark, since it lacked over a fifth of the levels. It gave no value for 1 more. The tests of the method as it's run here weren't blind: the calculation, and our rules for which values count, were refined after results on those cases had been seen, though nothing was fitted to them."}, "values": {"host_band_gap_eV": 1.76, "stable_charges": [0, -2], "further_charges_may_be_stable": true, "transition_levels": [{"charges": "0/-2", "above_valence_band_eV": 1.22, "below_conduction_band_eV": 0.54}]}}, "DD-RSH-CAM": {"method": {"name": "DD-RSH-CAM supercell at one k-point, with the atoms relaxed from where r²SCAN+rVV10 left them after a search in PBEsol, and from the structures that were supplied afterwards, and corrected for its size, with r²SCAN+rVV10's changes of energy in a larger supercell of 128 atoms at four k-points", "program": "Our DFT code, after the semilocal runs in VASP 6.6.1, with our own scripts for the search, the relaxations and the size correction", "known_error": "As it's run here, against 9 measured levels of interstitials (all in Si or Ge), this method was 0.23 eV off on average, or 20% of the gap (54% at worst), and mostly too high, where guessing mid-gap is 26% off. Any that it didn't find in the gap (2) count as at its edge. That missed our pass mark, since it lacked over a fifth of the levels. It gave no value for 1 more. The tests of the method as it's run here weren't blind: the calculation, and our rules for which values count, were refined after results on those cases had been seen, though nothing was fitted to them."}, "values": {"host_band_gap_eV": 1.79, "stable_charges": [0, -2], "further_charges_may_be_stable": true, "transition_levels": [{"charges": "0/-2", "above_valence_band_eV": 1.24, "below_conduction_band_eV": 0.55}]}}}, "agreement": "The functionals r²SCAN+rVV10, HSE06 and DD-RSH-CAM agree that this defect can turn negative (an acceptor level), but not on whether it can also turn positive (a donor level): in r²SCAN+rVV10 it is stable at a charge of +1, 0 and −2; in HSE06 and DD-RSH-CAM at 0 and −2. A level counts here however deep it is, and needn't dope the crystal. Further charges may be stable in each. The one level that can be compared is (0/−2): r²SCAN+rVV10, HSE06 and DD-RSH-CAM put it 72%, 69% and 69% of the way up their gaps, and differ by 3% of the gap. These results aren't independent: they share the structures that were supplied, the hybrids otherwise start from r²SCAN+rVV10's structures and spins, or from each other's, and try no other charge, and r²SCAN+rVV10 takes HSE06's band edges.", "formation_energy_from_the_elements_in_mid_gap": {"about": "The guest comes from its element at 0 K, and any atom that it replaces returns to its own, so no compound limits their chemical potentials. The Fermi level is in the middle of HSE06's gap, and each method has its own lowest charge there. The elements have r²SCAN's structures and magnetic orders in each method, but for weak moments and moves worth under 0.05 eV, and any change that r²SCAN found in a larger supercell is added in each. Unless it's noted otherwise, the r²SCAN and rev-vdW-DF2 values are VASP's, shifted by our DFT code's difference from it on single points in r²SCAN. The HSE06 value comes from the same code and supercells as its levels, with no dispersion forces. The rev-vdW-DF2 value comes from single points in VASP on r²SCAN's structures and spins, at each charge within 0.5 eV of the lowest in r²SCAN. HSE06's and rev-vdW-DF2's formation energies haven't been checked against measurements.", "r²SCAN+rVV10": {"program": "VASP, shifted towards our DFT code", "charge": 0, "energy_eV": 3.88}, "HSE06": {"program": "our DFT code", "charge": 0, "energy_eV": 4.1, "by_charge_with_fermi_level_at_valence_band_top_eV": {"0": 4.1, "−2": 6.54}}, "rev-vdW-DF2": {"program": "VASP, shifted towards our DFT code", "charge": 0, "energy_eV": 3.4}, "agreement": {"on_the_sign": "they agree", "spread_eV": 0.7, "spread_as_percent_of_the_mean_size": 18}}, "explaining_quantities": {"about": "These are for the first supercell, and the charges that came out stable, except those whose energy is only an estimate. Each functional relaxes from the last one's structure, and stops once it's predicted to gain under 8 meV more (16 in r²SCAN, after its first step), so distances may be a few hundredths of an Å off its own minimum, or still the last one's. One k-point can split bonds that should be equal, by as much as 6% for a soft centre in a narrow gap, and so a splitting of that size doesn't show a real distortion. A guest's move off its site may be false too. Orbitals are Kohn–Sham ones at the supercell's one k-point, which misses the band edges, and count from that functional's own valence-band top with no correction for the cell's charge, so they aren't transition levels. The nearest atoms needn't all be bonded.", "host_band_edges_on_r²SCAN+rVV10's_structure_with_the_mean_potentials_aligned": {"r²SCAN+rVV10": {"valence_band_top_eV": 0.0, "conduction_band_bottom_eV": 1.42}, "HSE06": {"valence_band_top_eV": -0.26, "conduction_band_bottom_eV": 1.49}}, "host_static_permittivity_in_r²SCAN_principal_values": [11.5, 11.5, 11.5], "r²SCAN+rVV10": {"moments_and_shares": "within VASP's atomic spheres", "by_charge": {"+1": {"nearest_atoms_Å": {"Al": [1.94, 1.97], "Sb": [2.05, 3.66]}, "largest_move_of_a_host_atom_Å": 0.95, "the_cell's_moment_μB": 1, "moment_on_the_guest_μB": 0.37, "highest_filled_orbital": {"eV": -0.16, "percent_on_the_guest": 4}, "lowest_empty_orbital": {"eV": 0.29, "percent_on_the_guest": 10}}, "0": {"no_atom_moved_in_this_functional": true, "nearest_atoms_Å": {"Al": [1.95, 2.0, 2.01, 2.08]}, "largest_move_of_a_host_atom_Å": 3.13, "the_cell's_moment_μB": 0, "highest_filled_orbital": {"eV": -0.11, "percent_on_the_guest": 1}, "lowest_empty_orbital": {"eV": 1.16, "percent_on_the_guest": 5}}, "-2": {"nearest_atoms_Å": {"Al": [1.91, 1.99, 2.0], "Sb": [2.29]}, "largest_move_of_a_host_atom_Å": 1.55, "the_cell's_moment_μB": 0, "highest_filled_orbital": {"eV": 0.5, "percent_on_the_guest": 13}, "lowest_empty_orbital": {"eV": 1.86, "percent_on_the_guest": 1}}}}, "HSE06": {"moments_and_shares": "Hirshfeld's and Voronoi's, in our DFT code", "by_charge": {"0": {"nearest_atoms_Å": {"Al": [1.95, 2.01, 2.01, 2.09]}, "largest_move_of_a_host_atom_Å": 3.12, "the_cell's_moment_μB": 0, "highest_filled_orbital": {"eV": -0.16, "percent_on_the_guest": 1}, "lowest_empty_orbital": {"eV": 1.53, "percent_on_the_guest": 3}}, "-2": {"nearest_atoms_Å": {"Al": [1.91, 1.99, 2.0], "Sb": [2.28]}, "largest_move_of_a_host_atom_Å": 1.53, "the_cell's_moment_μB": 0, "highest_filled_orbital": {"eV": 0.5, "percent_on_the_guest": 9}, "lowest_empty_orbital": {"eV": 2.2, "percent_on_the_guest": 1}}}}, "DD-RSH-CAM": {"moments_and_shares": "Hirshfeld's and Voronoi's, in our DFT code", "by_charge": {"0": {"nearest_atoms_Å": {"Al": [1.95, 2.0, 2.0, 2.09]}, "largest_move_of_a_host_atom_Å": 3.12, "the_cell's_moment_μB": 0, "highest_filled_orbital": {"eV": -0.16, "percent_on_the_guest": 1}, "lowest_empty_orbital": {"eV": 1.58, "percent_on_the_guest": 3}}, "-2": {"nearest_atoms_Å": {"Al": [1.91, 1.99, 2.0], "Sb": [2.28]}, "largest_move_of_a_host_atom_Å": 1.53, "the_cell's_moment_μB": 0, "highest_filled_orbital": {"eV": 0.48, "percent_on_the_guest": 9}, "lowest_empty_orbital": {"eV": 2.23, "percent_on_the_guest": 1}}}}}, "structure": {"host": {"relaxed_in": "r²SCAN+rVV10", "relaxed_by": "our DFT code", "cell": {"a": 6.158}, "sites": [["Al", "4a", 0, 0, 0], ["Sb", "4c", 0.25, 0.25, 0.25]], "starting_structure": "a measured one from the Crystallography Open Database"}, "defect_in_r²SCAN+rVV10": {"supercell_vectors_Å": [[9.237, 0.0, -9.237], [0.0, 9.237, -9.237], [9.237, 9.237, 0.0]], "the_16_nearest_atoms_from_the_guest_by_charge_Å": {"+1": [["Al", 1.31, 1.29, -0.64], ["Al", -1.32, -1.33, -0.61], ["Sb", -0.07, -0.13, 2.04], ["Sb", -0.09, 3.05, -2.02], ["Sb", 3.04, -0.1, -2.03], ["Sb", 0.04, -3.12, -2.02], ["Sb", -3.12, 0.02, -2.03], ["Al", -1.77, 1.7, 2.95], ["Al", 1.73, -1.83, 2.94], ["Sb", 2.92, 2.92, 0.96], ["Al", -1.61, 1.55, -3.61], ["Al", 1.55, -1.62, -3.62], ["Sb", -2.93, -2.94, 1.04], ["Sb", -3.09, 3.03, 1.08], ["Sb", 3.07, -3.13, 1.08], ["Al", 4.59, -1.56, -0.45]], "0": [["Al", 1.22, -0.91, 1.22], ["Al", -1.16, 1.03, 1.27], ["Al", 1.27, 1.03, -1.16], ["Al", -1.01, -1.52, -1.01], ["Sb", 0.85, -3.39, 0.87], ["Sb", -2.91, 2.63, 0.07], ["Sb", 0.07, 2.63, -2.9], ["Sb", -2.87, -0.48, -2.86], ["Sb", 3.13, 2.66, 0.08], ["Sb", 0.08, 2.66, 3.14], ["Sb", 3.1, -0.34, -2.8], ["Sb", -2.8, -0.35, 3.1], ["Sb", 0.19, -3.4, -2.77], ["Sb", -2.78, -3.4, 0.19], ["Sb", 3.1, -0.46, 3.1], ["Al", -1.44, 4.26, -1.43]], "-2": [["Al", 0.78, 1.54, -0.81], ["Al", 0.87, -0.88, 1.56], ["Al", -1.55, -0.88, -0.9], ["Sb", -1.64, 0.23, 1.58], ["Sb", 2.49, 0.39, -2.49], ["Sb", 2.56, -2.62, 0.47], ["Sb", -0.45, -2.64, -2.56], ["Sb", 2.38, 3.38, 0.5], ["Sb", -0.52, 3.39, -2.41], ["Al", -2.4, 2.46, 2.4], ["Sb", 2.44, 0.38, 3.48], ["Sb", -3.49, 0.38, -2.46], ["Sb", -0.44, -2.58, 3.48], ["Sb", -3.52, -2.6, 0.4], ["Al", 4.15, -1.14, -1.07], ["Al", 1.08, -1.15, -4.15]]}}}, "notes": {"on all the methods": ["Charges from +4 to −2 were calculated, in a supercell of 54 atoms whose images lie 13.1 Å apart. There, at one mean-value k-point, away from Γ, VASP relaxed 106 defect structures with PBEsol, and then, with r²SCAN+rVV10, the best at each charge that the defect held. A relaxation stops, often at its first step in the second functional, once it is predicted to gain under 4 meV more in the first or 8 meV in the second (16 after its first step), and that gain is counted. One that runs out of steps may have up to 50 meV left. The size correction (after Kumagai and Oba) uses a static permittivity of 11.5. Of the structures in PBEsol, 60 began from random places, at charges of +2, +1, 0, −1 and −2, and one of these came to no usable end. Where PBEsol left other forms near the best there, the lowest few were relaxed in r²SCAN+rVV10 too. Last, six in PBEsol began from the best structure of a nearby charge. That stage found no clearly lower state that is counted. Since the first supercell's size can decide between close structures, three more of them, at charges of +1, 0 and −2, were relaxed in r²SCAN+rVV10 in a larger one too. No clearly lower state came of that. After all that, two more structures were supplied, since other runs of ours suggested a lower state or a further stable charge. At +1 and 0 there were two that we had reached by relaxations, at this charge or others, from a starting structure with the guest in a host atom's place and that atom beside it. Each was relaxed in r²SCAN+rVV10 in the first supercell and, if it was sound there, in the larger one, which decides. That lowered r²SCAN+rVV10's own state by 0.23 eV at 0. At +1 it came to no usable end in r²SCAN+rVV10. Each form that we had reached so was also tried in PBEsol at any nearby charge where it seemed promising, and only the best were supplied.", "But for what was supplied, only its likeliest places and some random ones were calculated, so a lower one may have been missed.", "A guest that takes a host atom's site, and leaves that atom between the others, can count as this defect too, but the search often misses such forms. The values aren't compared with those of the two as separate defects, which may cost less.", "At a charge of 0 it has in effect taken one Sb's site in the first supercell, so the atom without a site is the host's.", "Only the nearest neighbours are listed, so longer bonds may be left out.", "Every value leaves out spin–orbit coupling, which in r²SCAN+rVV10 narrows the host's gap by 0.21 eV (14%).", "The host was relaxed with its symmetry kept. On a coarser k-mesh that both codes took, VASP's gap with the supercell's PAW files differs from our DFT code's in HSE06 by +0.052 eV (+3.0%), and in DD-RSH-CAM by +0.204 eV (+11.4%). The conduction-band bottom is set by our DFT code's gap, so depths below it from VASP's cells would change by as much against VASP's own.", "DD-RSH-CAM's share of exact exchange comes from the electronic permittivity in r²SCAN, and wasn't made self-consistent. Fitted to the screening in the random-phase approximation on r²SCAN's bands, its inverse range is 1.14 Å⁻¹.", "The search can still miss a lower structure. In 91 settled defects of a random sample, twelve further random starting structures at each charge that they held lowered the least energy at some Fermi level by over 0.1 eV in 11, in r²SCAN's first supercell. The median of those falls was 0.4 eV (17% of the gap), and the largest 1.9 eV. Counting unstable charges too, 27 of 424 states fell by over 0.1 eV. This record's values include no such further random structures.", "To scale any error here, 0.1 eV is 5.7% of this crystal's gap in HSE06. The tests and other runs of ours that the methods' notes cite mostly used earlier builds of the programs."], "on r²SCAN+rVV10": ["Aligned by the mean electrostatic potential, HSE06's valence-band top lies 0.26 eV below r²SCAN+rVV10's, and its conduction-band bottom 0.07 eV above r²SCAN+rVV10's, whose gap is 1.42 eV with the supercell's settings. Unless it is said below, a deep level stays put while those edges move, so its depth changes by that edge's shift.", "With r²SCAN+rVV10, VASP also relaxed the states that are stable or nearly so in a larger supercell, of 128 atoms whose images lie 17.4 Å apart, and corrected them likewise. That changed their energies by −0.03 eV at +1, −0.08 eV at 0, +0.15 eV at −1, +0.23 eV at −1 with the hole trapped and +0.14 eV at −2. In that cell they and the perfect crystal were last relaxed with four k-points in place of one, which by itself changed their energies by up to 0.15 eV, except that a state with a trapped or a widely spread carrier kept one, and takes that change from a state without it. One more state was run in that cell, but at a charge of +2, a filled level lies too near an empty one there to be sure that it holds its electrons, so its energy is less sure. The results include those changes, while the structures and the relaxation that follows a capture are the first cell's. Any other charge takes the change of the nearest one that was repeated without a trapped carrier. Counting from the valence-band top, the first cell alone gave (+1/0) at 0.12 eV; (0/−1) at 1.08 eV; (−1/−2) at 1.23 eV. A still larger cell might move (0/−2) by up to as much again, either way.", "The level (0/−2) takes more than one electron at once, but there the charge −1 lies 0.04 eV higher, so near that a negative U isn't shown.", "At a charge of +1, with one unpaired electron and 69% of the atoms' spin on one C, it has 2 Al at 1.94 to 1.97 Å and 1 Sb at 2.05 Å, and one Sb atom has moved 0.9 Å away from it. At a charge of 0, it has 4 Al at 1.95 to 2.08 Å, and one Sb atom has moved 3.1 Å away from it, and two Sb have formed a bond of 2.80 Å. At a charge of −2, it has 3 Al at 1.91 to 2.00 Å and 1 Sb at 2.29 Å, and one Sb atom has moved 1.5 Å away from it, and two Sb have formed a bond of 3.14 Å.", "At a charge of −2 the defect can capture a hole from the valence-band top, which frees 1.22 eV. The atoms then move, by 2.6 amu^½ Å in mass-weighted distance, and give 0.16 eV to phonons, so the emission peaks at 1.06 eV. By the forces that set off that motion, the phonons' mean energy is 38 meV, and so the Huang–Rhys factor is 4.1. That makes the band 0.18 eV wide at half its height in the cold, and 0.23 eV at 300 K. The two states' parabolas cross 1.8 eV up, which is the classical barrier to capture without light. Any error in HSE06's gap passes into these energies. This capture is at the level (−1/−2), 1.22 eV above the valence-band top and 0.54 eV below the conduction-band bottom. That isn't among the levels above, since the state at a charge of −1 misses being stable by 0.04 eV where it comes nearest. In that state, with one unpaired electron and 52% of the atoms' spin on one Sb, it has 3 Al at 1.95 to 2.02 Å and 1 Sb at 2.21 Å, and one Sb atom has moved 1.6 Å away from it, and two Sb have formed a bond of 3.16 Å. Stiff modes rule the phonons' mean energy, so the Huang–Rhys factor is a lower bound. In our tests of an earlier version of this method in GaN, emission peaks were 0.15 to 0.9 eV too low, or 4 to 26% of its gap.", "At a charge of +2, where it isn't stable, the last carriers may be the band's own, which only so small a cell holds near the defect. The level (+1/0) lies inside r²SCAN's own valence band, and would leave the gap if it moved with that edge to HSE06's. The level (+1/0) lies so near the valence-band top that the charge +1 may not be stable.", "The chemical potentials rest on energies at 0 K in r²SCAN+rVV10, by our DFT code, of the elements, the host and any competing phases, each relaxed within its symmetry and searched for lower magnetic states in small cells. Those phases were picked from lists of known and predicted crystals by earlier calculations and learned potentials' estimates, so one may have been missed. Unmeasured cells that seem to be only the host with a little of the guest weren't counted."], "on HSE06": ["Our DFT code then relaxed the perfect cell and nine of the defect's structures in HSE06, on the same lattice but without dispersion forces. The perfect cell's atoms hardly moved. The valence-band top is the perfect cell's highest level, moved by HSE06's step from its k-point to the true top, and the gap of 1.8 eV is HSE06's by our DFT code.", "At each structure's end our DFT code searched for a lower electronic state, with the net spin free. The atoms were held in that search, so it can miss a state that is lower only once they have moved. For the states that count it found none more than 0.03 eV lower.", "Last, this hybrid relaxed the defect straight from each supplied structure. At 0 that gave the state that counts, whose gain on relaxing is from there. At +1 that came to no usable end.", "With r²SCAN+rVV10, VASP also relaxed the states that are stable or nearly so in a larger supercell, of 128 atoms whose images lie 17.4 Å apart, and corrected them likewise. That changed their energies by −0.03 eV at +1, −0.08 eV at 0, +0.15 eV at −1 and +0.14 eV at −2. In that cell they and the perfect crystal were last relaxed with four k-points in place of one, which by itself changed their energies by up to 0.15 eV, except that a state with a trapped or a widely spread carrier kept one, and takes that change from a state without it. One more state was run in that cell, but at a charge of +2, a filled level lies too near an empty one there to be sure that it holds its electrons, so its energy is less sure. HSE06 wasn't run in that cell, and its energies at those charges are given the same changes. A still larger cell might move a level by up to as much again, either way. Any other charge takes the change of the nearest one that was repeated without a trapped carrier. Where its own hole is spread and not trapped, that state takes the change of the one without it.", "As the Fermi level rises through the gap, the defect's charge goes from 0 to −2. (0/−2) lies 1.22 eV above the valence-band top and 0.54 eV below the conduction-band bottom. It takes more than one electron at once, but there the charge −1 lies 0.06 eV higher, so near that a negative U isn't shown. No positive state was found to be stable in the gap (though the crossing (+1/0) lies only 0.06 eV inside the valence band).", "Counting from the valence-band top, the study from r²SCAN+rVV10's energies, in the same gap, has (+1/0) at 0.07 eV; (0/−2) at 1.26 eV.", "At a charge of 0, it has 4 Al at 1.95 to 2.09 Å, and one Sb atom has moved 3.1 Å away from it, and two Sb have formed a bond of 2.78 Å. At a charge of −2, it has 3 Al at 1.91 to 2.00 Å and 1 Sb at 2.28 Å, and one Sb atom has moved 1.5 Å away from it, and two Sb have formed a bond of 3.14 Å.", "At a charge of +2 it can rearrange, but the best such structure that was found misses being stable by 0.49 eV where it comes nearest: it has 2 Al at 1.99 Å and 1 Sb at 2.00 Å, and one Sb atom has moved 1.0 Å away from it.", "The defect's own relaxation in HSE06 gained 0.04 eV at +2, 0.01 eV at +1, 0.01 eV at 0, 0.01 eV at −1 and 0.01 eV at −2.", "The following capture's numbers are only for information, and aren't settled, since one of its two states isn't counted as stable. At a charge of −2 the defect can capture a hole from the valence-band top, which frees 1.16 eV. The atoms then move, by 2.6 amu^½ Å in mass-weighted distance, and give 0.20 eV to phonons, so the emission peaks at 0.96 eV. By the forces that set off that motion, the phonons' mean energy is 40 meV, and so the Huang–Rhys factor is 5.0. That makes the band 0.21 eV wide at half its height in the cold, and 0.26 eV at 300 K. The two states' parabolas cross 1.2 eV up, which is the classical barrier to capture without light. Any error in HSE06's gap passes into these energies. This capture is at the level (−1/−2), 1.16 eV above the valence-band top and 0.59 eV below the conduction-band bottom. That isn't among the levels above, since the state at a charge of −1 misses being stable by 0.06 eV where it comes nearest. In that state, with one unpaired electron and 43% of the atoms' spin on one Sb, it has 3 Al at 1.95 to 2.02 Å and 1 Sb at 2.20 Å, and one Sb atom has moved 1.6 Å away from it, and two Sb have formed a bond of 3.16 Å."], "on DD-RSH-CAM": ["Our DFT code then relaxed the perfect cell and nine of the defect's structures in DD-RSH-CAM, on the same lattice but without dispersion forces. The perfect cell's atoms hardly moved. The valence-band top is the perfect cell's highest level, moved by DD-RSH-CAM's step from its k-point to the true top, and the gap of 1.8 eV is DD-RSH-CAM's by our DFT code. DD-RSH-CAM's share of exact exchange falls from 100% at short range to 10% at long range, which is the inverse of the crystal's electronic permittivity, and is half way between at 0.4 Å.", "At each structure's end our DFT code searched for a lower electronic state, with the net spin free. The atoms were held in that search, so it can miss a state that is lower only once they have moved. For the states that count it found none more than 0.03 eV lower.", "Last, this hybrid relaxed the defect straight from each supplied structure. At 0 that gave the state that counts, whose gain on relaxing is from there. At +1 that came to no usable end.", "With r²SCAN+rVV10, VASP also relaxed the states that are stable or nearly so in a larger supercell, of 128 atoms whose images lie 17.4 Å apart, and corrected them likewise. That changed their energies by −0.03 eV at +1, −0.08 eV at 0, +0.15 eV at −1 and +0.14 eV at −2. In that cell they and the perfect crystal were last relaxed with four k-points in place of one, which by itself changed their energies by up to 0.15 eV, except that a state with a trapped or a widely spread carrier kept one, and takes that change from a state without it. One more state was run in that cell, but at a charge of +2, a filled level lies too near an empty one there to be sure that it holds its electrons, so its energy is less sure. DD-RSH-CAM wasn't run in that cell, and its energies at those charges are given the same changes. A still larger cell might move a level by up to as much again, either way. Any other charge takes the change of the nearest one that was repeated without a trapped carrier. Where its own hole is spread and not trapped, that state takes the change of the one without it.", "As the Fermi level rises through the gap, the defect's charge goes from 0 to −2. (0/−2) lies 1.24 eV above the valence-band top and 0.55 eV below the conduction-band bottom. It takes more than one electron at once, but there the charge −1 lies 0.06 eV higher, so near that a negative U isn't shown. No positive state was found to be stable in the gap (though the crossing (+1/0) lies only 0.03 eV inside the valence band).", "Counting from the valence-band top, the study from r²SCAN+rVV10's energies, in HSE06's gap of 1.8 eV, has (+1/0) at 0.07 eV; (0/−2) at 1.26 eV. That puts (+1/0) 1.69 eV and (0/−2) 0.50 eV below HSE06's conduction-band bottom.", "At a charge of 0, it has 4 Al at 1.95 to 2.09 Å, and one Sb atom has moved 3.1 Å away from it, and two Sb have formed a bond of 2.79 Å. At a charge of −2, it has 3 Al at 1.91 to 2.00 Å and 1 Sb at 2.28 Å, and one Sb atom has moved 1.5 Å away from it, and two Sb have formed a bond of 3.14 Å.", "At a charge of +2 it can rearrange, but the best such structure that was found misses being stable by 0.42 eV where it comes nearest: it has 2 Al at 1.98 Å and 1 Sb at 2.03 Å, and one Sb atom has moved 1.0 Å away from it.", "The defect's own relaxation in DD-RSH-CAM gained 0.02 eV at +2, 0.01 eV at +1, 0.01 eV at 0, 0.01 eV at −1 and 0.01 eV at −2.", "The following capture's numbers are only for information, and aren't settled, since one of its two states isn't counted as stable. At a charge of −2 the defect can capture a hole from the valence-band top, which frees 1.18 eV. The atoms then move, by 2.6 amu^½ Å in mass-weighted distance, and give 0.19 eV to phonons, so the emission peaks at 0.99 eV. By the forces that set off that motion, the phonons' mean energy is 39 meV, and so the Huang–Rhys factor is 4.9. That makes the band 0.20 eV wide at half its height in the cold, and 0.25 eV at 300 K. The two states' parabolas cross 1.3 eV up, which is the classical barrier to capture without light. Any error in DD-RSH-CAM's gap passes into these energies. This capture is at the level (−1/−2), 1.18 eV above the valence-band top and 0.61 eV below the conduction-band bottom. That isn't among the levels above, since the state at a charge of −1 misses being stable by 0.06 eV where it comes nearest. In that state, with one unpaired electron and 42% of the atoms' spin on one Sb, it has 3 Al at 1.95 to 2.02 Å and 1 Sb at 2.20 Å, and one Sb atom has moved 1.6 Å away from it, and two Sb have formed a bond of 3.16 Å."]}, "run_times": ["HSE06 single point, with a search for lower states, in our DFT code (54 atoms): 16 s on one H200.", "HSE06 relaxation, with a search for lower states, in our DFT code, 8 runs (54 to 55 atoms): 9 to 19 s each on one H200.", "HSE06 band edges of the host in our DFT code (2 atoms): 7 s on 16 vCPUs (AMD EPYC).", "DD-RSH-CAM single point, with a search for lower states, in our DFT code (54 atoms): 20 s on one H200.", "DD-RSH-CAM relaxation, with a search for lower states, in our DFT code, 8 runs (54 to 55 atoms): 15 to 27 s each on one H200.", "DD-RSH-CAM band edges of the host in our DFT code (2 atoms): 8 s on 16 vCPUs (AMD EPYC).", "HSE06 relaxation, with a search for lower states, in our DFT code, 3 runs (55 atoms): 18 to 24 s each on one H100.", "HSE06 single point, with a search for lower states, in our DFT code (55 atoms): 14 s on one H100.", "DD-RSH-CAM relaxation, with a search for lower states, in our DFT code, 3 runs (55 atoms): 19 to 26 s each on one H100.", "DD-RSH-CAM single point, with a search for lower states, in our DFT code (55 atoms): 30 s on one H100.", "HSE06 single point of a reference in our DFT code (4 atoms): 16 s on 8 vCPUs (AMD EPYC).", "r²SCAN+rVV10 single point, with a search for lower states, in our DFT code, 4 runs (54 to 55 atoms): 61 to 126 s each on 8 vCPUs (Intel Xeon).", "r²SCAN+rVV10 single point of a reference in our DFT code (4 atoms): 4 s on 8 vCPUs (AMD EPYC).", "G₀W₀ of the host in our DFT code (2 atoms): 7 s on 16 vCPUs (AMD EPYC).", "G₀W₀ of a doped supercell in our DFT code, 2 runs (55 atoms): 103 to 132 s each on 16 vCPUs (AMD EPYC 9755, Intel Xeon)."]}